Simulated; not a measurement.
{"formula": "AgCuCdSiS4", "space_group": "I-4", "property": "lattice thermal conductivity", "of": {"temperature_K": 300}, "method": {"name": "the phonons' Boltzmann equation with three-phonon, four-phonon and isotope scattering, and wave-like tunnelling between branches, on forces from r²SCAN", "program": "The DFT code, phono3py 4.13 and FourPhonon 1.3, with our own scripts for the force constants", "known_error": "In our test of r²SCAN near 300 K on 7 crystals with such strongly damped phonons, it was typically a factor of 1.4 from the measured value, and mostly too low."}, "notes": ["Ag and Cu are ordered here on sites with like surroundings, over which a real sample may mix them at random. The conductivity is the ordered model's. Scattering by disorder is left out, so the disordered alloy's may be several times lower, above all where it mixes unlike masses.", "The conductivity is a mean over directions, for the perfect lattice as it is at 0 K, whether or not that survives to this temperature.", "The force constants were fitted to the forces in 178 randomly displaced supercells, with Born charges found by perturbation theory with r²SCAN.", "The strongest bonds set the cubic forces' share, which says little of a loosely held atom.", "The carriers' medians are weighted by the heat that each mode carries, and that of the free path needn't be the product of the other two. These medians follow whichever modes still carry the heat, so more scattering can raise them.", "Branches are counted from the lowest at each wavevector.", "The phonons' mesh has 1,210 wavevectors, and a listed mode's share of the heat is that of all its equivalent wavevectors together. The modes nearest Γ also stand for the longer waves that the mesh misses, so their shares, and those of the lowest frequencies, depend on the mesh. The four-phonon rates are sampled at random, so the lifetime and share of a mode that is scattered mostly that way can be far off.", "Tunnelling between branches is in the conductivity, and is left out of the shares of the heat and of the medians.", "The grains' walls are taken to scatter every phonon. The values by axis within one grain have the bulk crystal's tunnelling.", "Wavevectors q are in the reciprocal axes of the conventional cell.", "The remaining notes are on the crystal's structure and ground state.", "r²SCAN puts Cu's and Ag's filled d levels too high, so such a compound's gap is typically 0.6 to 1.1 eV too narrow, and can close."], "caution": "Some of these results are doubtful; see the notes after them.", "structure": {"cell": {"a": 5.555, "c": 10.663}, "sites": [["Ag", "2a", 0, 0, 0], ["Cu", "2b", 0, 0, 0.5], ["Cd", "2c", 0, 0.5, 0.25], ["Si", "2d", 0, 0.5, 0.75], ["S", "8g", 0.1992, 0.2644, 0.6291]], "relaxed_in": "r²SCAN", "starting_structure": "a calculated one from the Open Quantum Materials Database"}, "values": {"conductivity_W_per_m_K": 1.7, "conductivity_by_axis_W_per_m_K": {"a": 1.8, "b": 1.8, "c": 1.3}, "isotopically_pure_conductivity_W_per_m_K": 1.7, "conductivity_in_100_nm_grains_W_per_m_K": 1.0, "conductivity_by_axis_within_one_100_nm_grain_W_per_m_K": {"a": 1.1, "b": 1.1, "c": 0.77}, "frequency_below_which_heat_is_carried_in_100_nm_grains_cm-1": {"50%": 35, "90%": 74}, "percent_of_heat_by_the_lowest_three_branches_in_100_nm_grains": 72, "lattice_thermal_diffusivity_mm2_per_s": 0.92, "isochoric_heat_capacity_MJ_per_m3_K": 1.79, "heat_carriers": {"median_free_path_nm": 60, "median_speed_km_per_s": 1.9, "median_lifetime_ps": 27, "percent_of_heat_capacity_that_carries_half_the_heat": 0.3}, "frequency_below_which_heat_is_carried_cm-1": {"50%": 27, "90%": 66}, "percent_of_heat_by_frequency_cm-1": {"0 to 20": 20, "20 to 30": 40, "30 to 40": 19, "40 to 50": 4, "50 to 60": 4, "60 to 70": 5, "70 to 80": 3, "over 80": 5}, "percent_of_heat_by_branch": {"1": 31, "2": 30, "3": 22, "4": 2, "5": 5, "6": 5, "7 to 24": 5}, "modes_that_carry_the_most_heat": [{"branch": 3, "at": "q = (1/11, 0, 0)", "equivalent_wavevectors": 4, "frequency_cm-1": 25, "speed_km_per_s": 4.5, "lifetime_ps": 52, "percent_of_heat": 9.7}, {"branch": 3, "at": "q = (0, 0, 1/5)", "equivalent_wavevectors": 2, "frequency_cm-1": 27, "speed_km_per_s": 4.1, "lifetime_ps": 60, "percent_of_heat": 5.6}, {"branch": 2, "at": "q = (1/11, 0, 0)", "equivalent_wavevectors": 4, "frequency_cm-1": 14, "speed_km_per_s": 2.4, "lifetime_ps": 97, "percent_of_heat": 5.1}, {"branch": 2, "at": "q = (1/11, 0, 1/5)", "equivalent_wavevectors": 8, "frequency_cm-1": 22, "speed_km_per_s": 2.4, "lifetime_ps": 42, "percent_of_heat": 4.3}, {"branch": 1, "at": "q = (1/11, 0, 1/5)", "equivalent_wavevectors": 8, "frequency_cm-1": 15, "speed_km_per_s": 1.8, "lifetime_ps": 75, "percent_of_heat": 4.1}, {"branch": 1, "at": "q = (1/11, 0, 0)", "equivalent_wavevectors": 4, "frequency_cm-1": 12, "speed_km_per_s": 2.4, "lifetime_ps": 77, "percent_of_heat": 4.0}, {"branch": 3, "at": "q = (1/11, 0, 1/5)", "equivalent_wavevectors": 8, "frequency_cm-1": 37, "speed_km_per_s": 3.7, "lifetime_ps": 15, "percent_of_heat": 3.8}, {"branch": 2, "at": "q = (1/11, 1/11, 0)", "equivalent_wavevectors": 4, "frequency_cm-1": 22, "speed_km_per_s": 2.5, "lifetime_ps": 56, "percent_of_heat": 3.0}], "heat_capacity_weighted_anharmonic_linewidth_percent_of_frequency": 4.1, "cubic_forces_at_classical_thermal_displacements_percent_of_harmonic": 21, "four_phonon_percent_of_heat_carrying_phonons_scattering": 21, "tunnelling_percent_of_conductivity": 8}, "ground_state": {"method": "r²SCAN", "program": "dft", "energy_above_hull_meV_per_atom": 11, "magnetic_order": "none"}, "notes_on_the_results": {"notes": ["The conductivity would be 27% higher without four-phonon scattering, and unchanged in the relaxation-time approximation.", "Our own correction for the longest sound waves, which phono3py's mesh samples poorly, gives 18% of the conductivity.", "Tunnelling isn't calculated again for the mean values without four-phonon scattering, with one isotope of each element and in grains, but is held at 0.12 W/(m K).", "By the fitted force constants, the lowest optical mode at Γ is 46 cm⁻¹, moving the atoms mostly perpendicular to c, with 41% of its kinetic energy on Cd, 37% on Ag and 14% on S; and the lowest mode of the waves that double the cell, at q = (1/2, 1/2, 0), is 39 cm⁻¹, moving the atoms mostly perpendicular to c, with 67% of its kinetic energy on Ag, 16% on S and 15% on Cu. Under 40 cm⁻¹ the fit can be off by tens of cm⁻¹, and can hide a weak instability.", "At 300 K its phonons are strongly damped. Heat then also shifts their frequencies, which is left out, and can change the value by a third or more.", "A separate calculation of its harmonic spectrum, by frozen waves, found no imaginary mode at its own wavevectors."]}, "run_times": {"this_property": ["Drawing of randomly displaced supercells: 2 s on 4 vCPUs (AMD EPYC).", "r²SCAN single point, 76 runs: from 9 s (40 atoms, 9 k-points) to 22 s (40 atoms, 12 k-points) on 16 vCPUs (AMD EPYC), summing to 16 min.", "r²SCAN single point, 106 runs: from 14 s (24 atoms, 12 k-points) to 35 s (32 atoms, 12 k-points) on 4 vCPUs (AMD EPYC), summing to 41 min.", "r²SCAN DFPT permittivity and Born charges with their ground state (8 atoms, 128 k-points, further k-points of its own for the field's response): 30 s on 16 vCPUs (AMD EPYC).", "phono3py and FourPhonon, phonon Boltzmann transport with three-phonon scattering and randomly sampled four-phonon processes, after a fit of force constants to given forces (8 atoms, 1,210 three-phonon q-points): 2.4 min on 16 vCPUs (Intel Xeon).", "Together these used 7.9 vCPU-hours."]}}